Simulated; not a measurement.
{"formula": "La3Cu3Zn", "space_group": "Cmcm", "property": "electric field gradients and quadrupole couplings", "method": {"name": "r²SCAN", "program": "dft", "known_error": "In our tests on 74 crystals, 83 quadrupole couplings of various elements lay typically 10% from the measured ones, and within 25% four times in five, though small ones can be far off."}, "notes": ["The gradients are for atoms at rest. Vzz is the tensor's principal value of largest size. A coupling is the size of eQVzz/h, for the isotope's tabulated quadrupole moment Q (Stone, IAEA, INDC(NDS)-0833, 2021). A site's number counts its element's sites in the structure's order."], "caution": "Some of these results are doubtful; see the notes after them.", "values": {"sites": {"La1": {"Vzz_1e21_V_per_m2": 10.9, "asymmetry": 0.06, "isotope": "139La", "quadrupole_coupling_size_MHz": 54.4, "highest_NQR_line_MHz": 11.7}, "La2": {"Vzz_1e21_V_per_m2": 9.97, "asymmetry": 0.15, "isotope": "139La", "quadrupole_coupling_size_MHz": 49.7, "highest_NQR_line_MHz": 10.6}, "Cu1": {"Vzz_1e21_V_per_m2": -3.85, "asymmetry": 0.42, "Vzz_axis": "along c", "isotope": "63Cu", "quadrupole_coupling_size_MHz": 20.5, "highest_NQR_line_MHz": 10.5}, "Cu2": {"Vzz_1e21_V_per_m2": 6.35, "asymmetry": 0.2, "Vzz_axis": "at 87° to its shortest bond (to Zn)", "isotope": "63Cu", "quadrupole_coupling_size_MHz": 33.8, "highest_NQR_line_MHz": 17.0}, "Zn": {"Vzz_1e21_V_per_m2": -2.99, "asymmetry": 0.65, "isotope": "67Zn", "quadrupole_coupling_size_MHz": 8.83, "highest_NQR_line_MHz": 2.48}}}, "structure": {"cell": {"a": 4.396, "b": 10.518, "c": 13.695}, "sites": [["La", "4c", 0, -0.0069, 0.25], ["La", "8f", 0, 0.2782, 0.1024], ["Cu", "4c", 0, 0.6888, 0.25], ["Cu", "8f", 0, 0.4353, 0.5852], ["Zn", "4a", 0, 0, 0]], "relaxed_in": "r²SCAN", "starting_structure": "a calculated one from the Alexandria database"}, "ground_state": {"method": "r²SCAN", "program": "dft", "energy_above_hull_meV_per_atom": 28, "magnetic_order": "none"}, "notes_on_the_results": {"notes": ["By Löwdin's projections, Cu1's d orbitals hold 9.69 electrons, and dxy + dx²−y² − (dxz + dyz)/2 − dz² is −0.03, with z along the axis of Vzz; Cu2's d orbitals hold 9.72 electrons, and dxy + dx²−y² − (dxz + dyz)/2 − dz² is +0.01, with z along the axis of Vzz. These counts move charge from anions to cations, so they compare only between sites with like neighbours, and to about 0.03 electron. A positive imbalance makes Vzz more positive, but uneven p orbitals, which aren't counted, often outweigh it.", "At La1, La2 and Zn, a coarser mesh of k-points may change the gradient by up to a quarter, or by 0.04 × 10²¹ V/m² where it is small."]}, "run_times": {"this_property": ["r²SCAN single point with electric field gradients, 2 runs (14 atoms): 18 s (288 k-points) and 32 s (648 k-points) on 16 vCPUs (AMD EPYC).", "r²SCAN single point (14 atoms, 288 k-points): 28 s on 16 vCPUs (AMD EPYC).", "Together these used 21 vCPU-minutes."]}}